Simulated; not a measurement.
{"formula": "Pa2O4Te", "space_group": "R-3m", "property": "spin–orbit splittings at the band edges", "method": {"name": "r²SCAN with spin–orbit coupling", "program": "dft", "known_error": "In our tests on 11 semiconductors with no atom heavier than tellurium, r²SCAN's split-off energies were typically 5% under the measured ones (in Carrier and Wei, arXiv:cond-mat/0403409), while its gaps are usually too narrow, and its spin splittings have had only one test against measurement (Sakano et al., arXiv:1205.3005)."}, "notes": ["The bands, and so the gap, were made self-consistent with spin–orbit coupling, with no atom moved.", "The remaining notes are on the crystal's structure and ground state.", "Few compounds of Pa have been made, so a missing competing phase is likelier than usual.", "Where empty 5f levels set the gap, that in r²SCAN can be far narrower than a hybrid functional's, and we haven't tested it against measurement."], "structure": {"cell": {"a": 3.89, "c": 24.556}, "sites": [["Pa", "6c", 0, 0, 0.23], ["O", "6c", 0, 0, 0.1404], ["O", "6c", 0, 0, 0.4289], ["Te", "3a", 0, 0, 0]], "relaxed_in": "r²SCAN", "starting_structure": "a calculated one from the Alexandria database"}, "values": {"r²SCAN_gap_without_the_coupling_eV": 0.1, "r²SCAN_gap_with_the_coupling_eV": 0.0}, "ground_state": {"method": "r²SCAN", "program": "dft", "energy_above_hull_meV_per_atom": 0, "magnetic_order": "none"}, "notes_on_the_results": {"notes": ["With the coupling any gap is under 0.05 eV in this functional, so there are no band edges to tell of.", "HSE06 with the coupling keeps a gap, of 0.06 eV.", "The remaining notes are on the crystal's structure and ground state.", "Spin–orbit coupling takes the ground state's density of states at the Fermi level from 0.00 to 0.64 per eV per atom."]}, "run_times": {"this_property": ["r²SCAN+SOC single point with band energies (7 atoms, 338 k-points, with a search for the band edges over many further k-points): 11 s on 16 vCPUs (Intel Xeon)."]}}